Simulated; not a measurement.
{"formula": "C8H8Ag2CoN6O11", "space_group": "P-1", "property": "orbital make-up of the electronic states", "method": {"name": "r²SCAN+rVV10, with Löwdin's projections of the states", "program": "our DFT code", "known_error": "In our tests on 61 crystals, our DFT code and VASP agreed within 0.05 eV on a centre and 1 point on a share nine times in ten, but another choice of orbitals often changes a share by 10 to 60% of itself, and typically moves a centre by 0.1 eV, or by 0.3 for an early metal's d and 0.7 for a metal's p."}, "notes": ["Our DFT code projects the states on free atoms' orbitals, made orthogonal by Löwdin's method, and our own script averages over energy, so counts and shares are approximate.", "A shell's centre is the mean energy of the middle 80% of its filled states, over all its element's atoms, and its marks are the means around their 10% and 90% points. Its count includes its share of the bonds, so a formally empty shell has one too.", "Energies are from the valence-band top, and states are counted down to −12 eV. A shell may have gaps between its marks, so its centre is a mean and needn't be a level. Weight in a distant band can pull a mark far out, and the centre too.", "The shares of the highest filled and the lowest empty state are means over any states that are degenerate with them. Those within 0.3 eV can differ, since a flatter band nearby can outweigh that state.", "The rest of the states lies in shells that aren't named, such as most elements' outer s, or in no orbital, as between the atoms. Most metals' empty p shells aren't projected on, so their neighbours' counts and shares take in part of that weight.", "The remaining notes are on the crystal's structure and ground state.", "Without a U, the gap in r²SCAN+rVV10 of a compound with moments on an open d shell can be several times too narrow.", "r²SCAN+rVV10 can choose the wrong magnetic order, or give one to a crystal that really has none."], "caution": "Some of these results are doubtful; see the notes after them.", "values": {"filled_shells": {"Ag 4d": {"electrons_per_atom": 9.8, "centre_eV": -1.96, "lower_mark_eV": -3.8, "upper_mark_eV": -0.8}, "Co 3d": {"electrons_per_atom": 7.2, "centre_eV": -1.74, "lower_mark_eV": -5.1, "upper_mark_eV": 0.0}, "C 2p": {"electrons_per_atom": 2.0, "centre_eV": -6.55, "lower_mark_eV": -10.6, "upper_mark_eV": -2.1}, "O 2p": {"electrons_per_atom": 4.8, "centre_eV": -4.81, "lower_mark_eV": -9.0, "upper_mark_eV": -2.0}, "N 2p": {"electrons_per_atom": 3.1, "centre_eV": -5.18, "lower_mark_eV": -9.3, "upper_mark_eV": -1.8}, "H 1s": {"electrons_per_atom": 0.4, "centre_eV": -8.69, "lower_mark_eV": -10.7, "upper_mark_eV": -5.3}}, "shares_within_0.3_eV_of_the_valence_band_top_percent": {"Co 3d": 64, "Ag 4d": 13, "O 2p": 10, "N 2p": 7, "C 2p": 2, "the rest": 5}, "shares_within_0.3_eV_of_the_conduction_band_bottom_percent": {"Co 3d": 64, "C 2p": 13, "N 2p": 10, "O 2p": 10, "the rest": 2}, "shares_of_the_highest_filled_state_percent": {"Co 3d": 85, "O 2p": 7, "Ag 4d": 4, "N 2p": 2, "C 2p": 1, "the rest": 2}, "shares_of_the_lowest_empty_state_percent": {"Co 3d": 75, "C 2p": 8, "N 2p": 7, "O 2p": 6, "the rest": 2}}, "structure": {"cell": {"a": 6.119, "b": 8.637, "c": 14.129, "alpha": 75.15, "beta": 90.24, "gamma": 89.2}, "sites": [["Ag", "2i", 0.123, 0.0676, 0.3946], ["Ag", "2i", 0.2012, 0.4886, 0.7599], ["Co", "2i", 0.0353, 0.9447, 0.1439], ["C", "2i", 0.167, 0.2711, 0.0701], ["C", "2i", 0.1835, 0.2451, 0.1766], ["C", "2i", 0.2093, 0.3989, 0.9905], ["C", "2i", 0.2847, 0.5604, 0.9883], ["C", "2i", 0.3704, 0.4783, 0.3868], ["C", "2i", 0.3815, 0.1602, 0.5866], ["C", "2i", 0.4652, 0.7845, 0.4959], ["C", "2i", 0.4723, 0.6548, 0.5787], ["O", "2i", 0.0328, 0.755, 0.2655], ["O", "2i", 0.1359, 0.1057, 0.2257], ["O", "2i", 0.1883, 0.4755, 0.4352], ["O", "2i", 0.1997, 0.2367, 0.5802], ["O", "2i", 0.2389, 0.3583, 0.2123], ["O", "2i", 0.2889, 0.9852, 0.8297], ["O", "2i", 0.3124, 0.6615, 0.911], ["O", "2i", 0.3221, 0.5873, 0.0741], ["O", "2i", 0.3503, 0.8813, 0.1122], ["O", "2i", 0.4105, 0.5906, 0.3156], ["O", "2i", 0.4384, 0.0439, 0.6546], ["N", "2i", 0.0867, 0.2026, 0.9381], ["N", "2i", 0.0893, 0.153, 0.0348], ["N", "2i", 0.1596, 0.3511, 0.9095], ["N", "2i", 0.1696, 0.7866, 0.5795], ["N", "2i", 0.2749, 0.8617, 0.4991], ["N", "2i", 0.2856, 0.6614, 0.6282], ["H", "2i", 0.0446, 0.2355, 0.6745], ["H", "2i", 0.1767, 0.7028, 0.2856], ["H", "2i", 0.1826, 0.3763, 0.4949], ["H", "2i", 0.2878, 0.4869, 0.1369], ["H", "2i", 0.306, 0.8698, 0.859], ["H", "2i", 0.3318, 1.0053, 0.7585], ["H", "2i", 0.3761, 0.7748, 0.1032], ["H", "2i", 0.4868, 0.9242, 0.1313]], "relaxed_in": "r²SCAN+rVV10", "starting_structure": "a measured one from the Crystallography Open Database"}, "ground_state": {"method": "r²SCAN+rVV10", "program": "our DFT code", "energy_above_hull_meV_per_atom": 182, "magnetic_order": "antiferromagnetic"}, "notes_on_the_results": {"notes": ["What a shell has below the lowest energy that is counted, as in the 2s bands of N, O and F, is left out, so its count can be short. That limit may run through a band here, so the marks and centres of C 2p and H 1s may depend on it."]}, "run_times": {"this_property": ["Our DFT code, r²SCAN+rVV10 single point with density of states (72 atoms, 36 k-points, 252-point k-mesh for the density of states, spin-polarised): 15 min on 16 vCPUs (AMD EPYC)."]}}